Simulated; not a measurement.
{"formula": "AgGaSeS", "space_group": "I2_12_12_1", "property": "point defect", "of": {"defect": "S vacancy"}, "method": {"name": "r²SCAN supercell at one k-point, searched from several starting structures in PBEsol, corrected for its size, and set against HSE06's band edges", "program": "VASP 6.6.1, with our DFT code for the band edges and the permittivity, and pydefect 0.10.1 for the correction", "known_error": "Seven anion vacancies' levels were 0.6 eV from measured ones on average; formation energies were 0.5 eV off for Schottky and Frenkel pairs, nearly all in halides, and a like calculation of neutral oxygen vacancies was 0.8 eV off."}, "notes": ["Charges from +2 to −2 were calculated, in a supercell of 48 atoms whose images lie 10.8 Å apart. There, at one mean-value k-point, away from Γ, VASP relaxed eleven defect structures with PBEsol, and then, with r²SCAN, the best at each charge that the defect held. A relaxation stops, often at its first step in the second functional, once it is predicted to gain under 4 meV more in the first or 8 meV in the second, and that gain is counted. One that runs out of steps may have up to 50 meV left. The size correction (after Kumagai and Oba) uses a static permittivity taken as 9.8 to 10.1 by axis. In our DFT code's perturbation theory with r²SCAN a polar vibration is too near zero in frequency to fix the permittivity, and that vibration is taken as real and very soft.", "Only the nearest neighbours are listed, so longer bonds may be left out.", "The remaining notes are on the crystal's structure and ground state.", "r²SCAN puts Cu's and Ag's filled d levels too high, so such a compound's gap is typically 0.6 to 1.1 eV too narrow, and can close."], "structure": {"cell": {"a": 5.767, "b": 5.989, "c": 10.694}, "sites": [["Ag", "4c", 0, 0.25, 0.1056], ["Ga", "4c", 0, 0.25, 0.6229], ["Se", "4a", 0.2736, 0, 0.25], ["S", "4b", 0.25, 0.5467, 0]], "relaxed_in": "r²SCAN", "starting_structure": "a calculated one from the Open Quantum Materials Database"}, "values": {"host_band_gap_eV": 1.86, "stable_charges": [2, 0, -1], "transition_levels": [{"charges": "+2/0", "above_valence_band_eV": 0.67, "below_conduction_band_eV": 1.19}, {"charges": "0/-1", "above_valence_band_eV": 1.47, "below_conduction_band_eV": 0.4}], "formation_energy_with_fermi_level_at_valence_band_top_eV": {"+2": 0.29, "+1": 1.79, "0": 1.63, "-1": 3.1, "-2": 4.98}, "formation_energy_with_fermi_level_in_mid_gap_eV": 1.63, "growth_for_these_energies": {"favours_the_defect": "most", "chemical_potentials_from_elements_at_0_K_eV": {"S": -0.96}, "in_equilibrium_with": ["elemental Ag", "solid AgGaS₂ from the Materials Project", "solid AgGaSe₂ from the Materials Project", "solid GaSe from the Materials Project"]}, "opposite_growth": {"chemical_potentials_from_elements_at_0_K_eV": {"S": -0.18}, "in_equilibrium_with": ["elemental Se", "solid AgGaS₂ from the Materials Project", "solid AgGaSe₂ from the Materials Project"], "adds_to_formation_energy_eV": 0.78}, "unpaired_electrons": {"+2": 0, "0": 0, "-1": 1}, "capture_of_a_carrier": {"charge_before": -1, "captures": "hole", "zero_phonon_line_eV": 1.47, "relaxation_energy_eV": 0.21, "mean_phonon_energy_meV": 22, "huang_rhys_factor": 9.4, "classical_barrier_to_nonradiative_capture_eV": 1.88, "emission_peak_if_radiative_eV": 1.26, "emission_width_at_300_K_eV": 0.25}}, "ground_state": {"method": "r²SCAN", "program": "our DFT code", "energy_above_hull_meV_per_atom": 4, "magnetic_order": "none"}, "notes_on_the_results": {"notes": ["Aligned by the mean electrostatic potential, HSE06's valence-band top lies 0.43 eV below r²SCAN's, and its conduction-band bottom 0.21 eV above r²SCAN's, whose gap is 1.22 eV with the supercell's settings. Unless it is said below, a deep level stays put while those edges move, so its depth changes by that edge's shift.", "The level (+2/0) takes more than one electron at once (negative U), and there the charge +1 lies 0.83 eV higher.", "At a charge of +2, its 2 nearest Ga (at first 2.30 Å away) move about 0.8 Å outwards, and its 2 nearest Ag (at first 2.55 Å away) move about 0.8 Å outwards. At a charge of 0, one Ag atom nearby moves 1.2 Å towards the site, and then has 1 Ag at 2.65 Å, 2 Se at 2.66 to 2.96 Å and 2 Ga at 2.78 to 2.81 Å, while one other Ag atom moves 1.1 Å towards the site. At a charge of −1, with one unpaired electron and 53% of the atoms' spin on two Ga and two Se, one Ag atom nearby moves 1.2 Å towards the site, and then has 1 Ag at 2.66 Å, 2 Se at 2.67 to 2.93 Å and 2 Ga at 2.74 to 2.83 Å, while one other Ag atom moves 1.2 Å towards the site.", "These energies put the crystal 4 meV per atom above its competing phases of other formulas, which is within the functional's error, so it is taken as level with them, which narrows the chemical potentials' range or fixes them.", "At a charge of −1 the defect can capture a hole from the valence-band top, which frees 1.47 eV. The atoms then move, by 3.7 amu^½ Å in mass-weighted distance, and give 0.21 eV to phonons, so the emission peaks at 1.26 eV. Of that relaxation, 0.07 eV is the correction for the cell's size, mostly for the ions' polarisation beyond it. The motion and its forces are only those within the cell. By the forces that set off that motion, the phonons' mean energy is 22 meV, and so the Huang–Rhys factor is 9.4. That makes the band 0.16 eV wide at half its height in the cold, and 0.25 eV at 300 K. The two states' parabolas cross 1.9 eV up, which is the classical barrier to capture without light. Any error in HSE06's gap passes into these energies. Stiff modes rule the phonons' mean energy, so the Huang–Rhys factor is a lower bound. In our tests in GaN, this method's emission peaks were 0.15 to 0.9 eV too low.", "The remaining notes are on the crystal's structure and ground state.", "An estimate puts this formula's other structure higher. It rests on a stored DFT result in our DFT code's r²SCAN+rVV10, shifted by a fit to the scale of our DFT code's r²SCAN. Only the shift depends on a structure that a learned potential relaxed."]}, "run_times": {"this_property": ["Our DFT code, r²SCAN single point (8 atoms, 72 k-points): 7 s on 4 vCPUs (AMD EPYC).", "Our DFT code, HSE06 single point with band energies (8 atoms, 75 k-points, bands at 3 k-points): 74 s on 16 vCPUs (AMD EPYC).", "Our DFT code, r²SCAN single point with band energies (8 atoms, 5×5×5 k-mesh, bands at 4 k-points): 13 s on 4 vCPUs (AMD EPYC).", "Our DFT code, r²SCAN DFPT Γ-point phonons, permittivity and Born charges with their ground state (8 atoms, 128 k-points, 432-point k-mesh for the density and further k-points of its own for the field's response): 1.7 min on 16 vCPUs (AMD EPYC).", "pydefect, finite-size charge corrections, 15 runs: 2 to 3 s each on 4 vCPUs, summing to 31 s.", "Its runs, timed or not, include those on the perfect crystal, and any on an element, but not those behind its hull of competing phases."]}}